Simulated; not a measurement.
{"material": "amorphous Sb₂₀Ga₇Te₅₇.₇Se₁₅.₃", "family": "chalcogenide glasses", "design": {"Ge": 0, "As": 0, "Sb": 20, "Si": 0, "Ga": 7, "chalcogens": {"Te": 79, "Se": 21}}, "nominal_atomic_percent": {"Sb": 20, "Ga": 7, "Te": 57.67, "Se": 15.33}, "method": "One small cell of this glass, which a learned potential quenched from the melt. r²SCAN-D3 in the DFT code relaxed the atoms without spin, in a cell whose volume the potential had set, and HSE06 was run on the result. A gap lies between a cell's highest filled and lowest empty levels at Γ. The gap without tail states leaves about four orbitals per hundred atoms out of each band. The formation energy is from the elements' crystals, with no correction. The quench is many orders of magnitude faster than any real melt's, and the glass has no hydrogen or pores, so a deposited film may be denser or lighter. This composition may crystallise or unmix when it is really melted. In tests r²SCAN-D3 lowered the potential's resting cells by 20 to 75 meV/atom, so the potential's structures are approximate. No glass with Sb and without Ge was compared with measurements. In such selenides this potential has given Sb four Se at 2.72 Å, where measured Ge–Ga–Sb–Se glasses have three at 2.58 Å, so this network may be its artefact.", "check_against_measurements": "None of these values has been checked against measurements.", "atoms_in_the_cell": {"Ga": 6, "Sb": 16, "Se": 12, "Te": 47}, "shows_crystalline_order": false, "formation_energy_ev_per_atom": -0.079, "r2scan_gap_ev": 0.174, "r2scan_gap_without_tail_states_ev": 1.023, "hse06_gap_ev": 0.253, "hse06_gap_without_tail_states_ev": 1.321, "relaxation": {"converged": true, "steps": 17, "energy_change_ev": -1.984, "largest_force_left_ev_per_angstrom": 0.041}, "structure_from_the_learned_potential": {"cubic_cell_side_angstrom": 13.925, "positions_angstrom": {"Ga": [[4.667, 9.987, 12.591], [10.905, 9.364, 12.891], [2.944, 3.259, 7.384], [3.629, 10.824, 5.319], [3.155, 10.463, 9.167], [8.921, 7.662, 10.812]], "Sb": [[2.407, 6.606, 4.762], [11.024, 12.74, 7.954], [7.111, 4.131, 8.752], [12.904, 7.794, 3.323], [3.167, 4.525, 10.623], [1.022, 9.092, 13.522], [7.306, 12.827, 8.554], [0.606, 12.054, 7.148], [13.177, 2.867, 9.88], [9.142, 6.714, 1.615], [12.252, 11.483, 1.609], [12.204, 7.625, 7.56], [10.457, 4.717, 12.665], [11.62, 1.375, 0.502], [6.313, 9.278, 6.932], [13.389, 0.547, 4.007]], "Se": [[13.731, 13.679, 1.394], [2.634, 11.076, 13.147], [7.878, 3.691, 6.241], [2.229, 2.293, 9.533], [3.481, 9.163, 7.106], [2.358, 12.673, 8.926], [9.097, 0.363, 7.237], [0.911, 6.143, 2.707], [10.224, 9.164, 1.263], [2.038, 12.562, 5.021], [12.84, 10.874, 12.896], [11.395, 5.574, 1.223]], "Te": [[9.039, 6.683, 4.753], [13.018, 9.904, 9.374], [8.901, 10.191, 11.384], [6.311, 8.08, 4.321], [7.891, 6.184, 12.731], [3.716, 9.001, 3.309], [5.492, 5.004, 1.562], [11.18, 2.147, 3.22], [5.553, 10.551, 10.163], [3.088, 6.791, 0.262], [10.815, 13.297, 10.842], [5.109, 11.888, 2.069], [5.55, 3.454, 11.84], [10.365, 3.172, 6.536], [6.495, 0.39, 2.249], [13.836, 4.765, 12.042], [5.064, 0.727, 12.064], [0.254, 5.782, 8.526], [6.648, 10.522, 0.264], [11.637, 12.073, 4.608], [4.541, 7.402, 11.974], [10.297, 3.475, 9.968], [0.754, 4.215, 6.179], [13.199, 0.744, 7.269], [0.22, 3.422, 0.505], [1.712, 2.544, 3.557], [9.953, 9.485, 4.783], [9.468, 9.934, 7.474], [11.649, 5.514, 5.181], [8.028, 3.662, 2.352], [8.272, 6.772, 8.461], [11.529, 7.277, 11.341], [8.652, 2.53, 13.825], [3.316, 1.154, 1.742], [13.289, 0.483, 11.491], [1.427, 8.709, 10.271], [9.803, 12.899, 0.465], [6.051, 11.823, 5.718], [0.139, 8.739, 5.754], [4.396, 1.491, 6.14], [7.761, 0.032, 11.222], [8.875, 13.016, 3.088], [0.819, 10.05, 2.343], [5.473, 1.011, 8.611], [4.477, 4.597, 4.054], [2.162, 1.733, 13.226], [4.466, 5.331, 8.101]]}}, "structure_relaxed_by_dft": {"cubic_cell_side_angstrom": 13.925, "positions_angstrom": {"Ga": [[4.727, 9.879, 12.718], [10.857, 9.283, 12.62], [2.963, 3.274, 7.402], [3.721, 10.851, 5.35], [3.2, 10.437, 9.255], [8.936, 7.561, 10.525]], "Sb": [[2.527, 6.663, 4.953], [11.08, 12.566, 7.398], [6.991, 4.036, 8.865], [13.07, 7.736, 3.333], [3.023, 4.275, 11.073], [0.973, 8.941, 13.637], [7.341, 13.11, 8.691], [0.59, 12.139, 7.052], [13.339, 2.908, 9.661], [8.86, 6.727, 1.558], [12.115, 11.429, 1.383], [12.361, 7.588, 7.899], [10.182, 4.654, 12.674], [11.614, 1.374, 0.586], [6.349, 9.471, 7.103], [13.526, 0.403, 3.916]], "Se": [[13.677, 13.569, 1.16], [2.63, 10.901, 13.372], [7.721, 3.44, 6.314], [2.245, 2.265, 9.548], [3.592, 9.184, 7.167], [2.202, 12.569, 8.999], [9.073, 0.201, 6.939], [1.05, 5.973, 2.91], [10.074, 9.102, 0.998], [2.083, 12.517, 4.938], [12.751, 10.809, 12.806], [11.084, 5.413, 1.09]], "Te": [[8.737, 6.647, 4.698], [13.195, 9.903, 9.362], [9.073, 10.16, 10.875], [6.562, 8.81, 4.202], [7.801, 6.333, 12.587], [3.826, 8.991, 3.41], [5.278, 4.955, 1.652], [11.488, 2.21, 3.295], [5.547, 10.676, 10.312], [2.846, 6.616, 0.346], [10.799, 13.079, 10.659], [4.869, 12.11, 1.788], [5.713, 3.593, 12.106], [10.247, 3.205, 6.73], [6.503, 0.335, 2.509], [13.782, 4.645, 11.967], [5.188, 0.888, 12.174], [0.896, 6.134, 8.622], [6.587, 10.316, 0.58], [11.669, 11.908, 4.57], [4.25, 7.392, 11.964], [10.365, 3.657, 9.52], [0.805, 4.344, 6.322], [13.376, 0.89, 6.967], [0.259, 3.364, 0.522], [1.808, 2.398, 3.292], [9.991, 9.34, 4.625], [9.759, 9.824, 7.446], [11.289, 5.464, 5.305], [7.824, 3.743, 2.405], [8.051, 6.698, 8.269], [11.458, 7.096, 11.229], [8.501, 2.526, 0.024], [3.56, 1.361, 1.497], [13.057, 0.637, 11.349], [1.571, 8.61, 10.461], [9.711, 12.996, 0.712], [6.004, 12.042, 5.905], [0.036, 8.726, 5.815], [4.435, 1.539, 6.132], [8.282, 0.33, 11.246], [8.864, 13.051, 3.393], [0.758, 9.926, 2.418], [5.292, 1.115, 8.778], [4.705, 4.817, 4.399], [2.211, 1.909, 12.991], [4.468, 5.282, 8.229]]}}, "run_times": ["a learned potential's quench at 0.5 K/ps in LAMMPS, 4 melts to a run, 4 runs (399 to 402 atoms): 7,557 to 7,619 s each on 4 vCPUs (Intel Xeon).", "a learned potential's quench of 6 small cells in LAMMPS (80 atoms): 214 s on 4 vCPUs (AMD EPYC).", "r²SCAN-D3 relaxation, 6 runs (80 to 83 atoms): 333 to 869 s each on 16 vCPUs (Intel Xeon).", "r²SCAN-D3 single point, 6 runs (80 to 83 atoms): 19 to 39 s each on 16 vCPUs (AMD EPYC, Intel Xeon).", "HSE06 single point, 6 runs (80 to 83 atoms): 228 to 592 s each on 16 vCPUs (AMD EPYC)."]}